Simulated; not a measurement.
{"formula": "CaLaCu2O5", "space_group": "P4/mmm", "property": "Bader charges", "method": {"name": "r²SCAN, with Bader's analysis of the density", "program": "our DFT code", "known_error": "In our tests on over 100 crystals, our DFT code's and VASP's mean charges of an element differed by 0.01 e in the median, and by about 0.3 e at most, in perchlorates, where our DFT code's match a calculation with all the electrons."}, "notes": ["Sites are numbered by element in the order of the structure's list, and are given only where an element's atoms differ by 0.05 e or more.", "A Bader charge is not an oxidation state: in a salt it's usually smaller, and in an alloy it also counts how the atoms share the space.", "Our own script averages the atoms' charges, and gives any maximum of the density on a bond between two like atoms of a non-metal or metalloid to those atoms.", "Electrons between the atoms, as in an electride, count as an atom's unless the density has a maximum there.", "The remaining notes are on the crystal's structure and ground state.", "Without a U, r²SCAN can turn an insulating oxide or halide with moments into a metal.", "r²SCAN can give a metal moments that are too large, or that the real one lacks, and can choose the wrong order."], "structure": {"cell": {"a": 3.827, "c": 7.058}, "sites": [["Ca", "1a", 0, 0, 0], ["La", "1b", 0, 0, 0.5], ["Cu", "2h", 0.5, 0.5, 0.2205], ["O", "1d", 0.5, 0.5, 0.5], ["O", "4i", 0, 0.5, 0.2196]], "relaxed_in": "r²SCAN", "starting_structure": "a calculated one from the Alexandria database"}, "values": {"mean_charges_e": {"Ca": 1.57, "La": 2.17, "Cu": 1.19, "O": -1.23}, "charges_of_unlike_sites_e": {"O1": -1.17, "O2": -1.24}, "mean_basin_volumes_Å3": {"Ca": 10.9, "La": 17.5, "Cu": 8.9, "O": 11.4}}, "ground_state": {"method": "r²SCAN", "program": "our DFT code", "energy_above_hull_meV_per_atom": 57, "magnetic_order": "antiferromagnetic"}, "run_times": {"this_property": ["Our DFT code, r²SCAN single point with Bader charges (18 atoms, 512 k-points, spin-polarised): 45 s on 16 vCPUs (AMD EPYC)."]}}